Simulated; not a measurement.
{"formula": "Ca3In2Ga", "space_group": "P-3m1", "property": "electric field gradients and quadrupole couplings", "method": {"name": "r²SCAN", "program": "dft", "known_error": "In our tests on 74 crystals, 83 quadrupole couplings of various elements lay typically 10% from the measured ones, and within 25% four times in five, though small ones can be far off."}, "notes": ["The gradients are for atoms at rest. Vzz is the tensor's principal value of largest size. A coupling is the size of eQVzz/h, for the isotope's tabulated quadrupole moment Q (Stone, IAEA, INDC(NDS)-0833, 2021). A site's number counts its element's sites in the structure's order.", "Spin–orbit coupling is left out, which can move the gradients at and beside In. In our tests it moved some heavy elements' by next to nothing, and Bi's in Bi₂Se₃ by over half."], "caution": "Some of these results are doubtful; see the notes after them.", "values": {"sites": {"Ca1": {"Vzz_1e21_V_per_m2": 0.28, "asymmetry": 0.0, "isotope": "43Ca", "quadrupole_coupling_size_MHz": 0.273, "highest_NQR_line_MHz": 0.058}, "Ca2": {"Vzz_1e21_V_per_m2": -0.13, "asymmetry": 0.0, "isotope": "43Ca", "quadrupole_coupling_size_MHz": 0.125, "highest_NQR_line_MHz": 0.027}, "In": {"Vzz_1e21_V_per_m2": -0.58, "asymmetry": 0.0, "isotope": "115In", "quadrupole_coupling_size_MHz": 10.8, "highest_NQR_line_MHz": 1.8}, "Ga": {"Vzz_1e21_V_per_m2": 0.75, "asymmetry": 0.0, "Vzz_axis": "along c (towards a neighbouring Ca)", "isotope": "69Ga", "quadrupole_coupling_size_MHz": 3.11, "highest_NQR_line_MHz": 1.56}}}, "structure": {"cell": {"a": 5.338, "c": 6.551}, "sites": [["Ca", "1a", 0, 0, 0], ["Ca", "2d", "1/3", "2/3", 0.3453], ["In", "2d", "1/3", "2/3", 0.8419], ["Ga", "1b", 0, 0, 0.5]], "relaxed_in": "r²SCAN", "starting_structure": "a calculated one from the Alexandria database"}, "ground_state": {"method": "r²SCAN", "program": "dft", "energy_above_hull_meV_per_atom": 35, "magnetic_order": "none"}, "notes_on_the_results": {"notes": ["By Löwdin's projections, Ga's p orbital along the axis of Vzz holds 0.77 electrons, and the two across it 0.79 each on average. These counts move charge from anions to cations, so they compare only between sites with like neighbours, and to about 0.03 electron. In our tests an imbalance of under 0.2 electron followed the gradient poorly.", "At Ca1, Ca2 and In, a coarser mesh of k-points may change the gradient by up to a quarter, or by 0.04 × 10²¹ V/m² where it is small."]}, "run_times": {"this_property": ["r²SCAN single point with electric field gradients (6 atoms, 2,250 k-points): 10 s on 16 vCPUs (AMD EPYC).", "r²SCAN single point with electric field gradients (6 atoms, 1,152 k-points): 18 s on 4 vCPUs (AMD EPYC).", "r²SCAN single point (6 atoms, 486 k-points): 12 s on 4 vCPUs (AMD EPYC).", "Together these used 4.7 vCPU-minutes."]}}